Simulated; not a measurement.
{"formula": "Pb3Bi(PO4)3", "space_group": "Cc", "property": "the band gap in LAK, TASK, mTASK or HLE17, semilocal stand-ins for a hybrid", "method": {"name": "a meta-GGA made for gaps, starting from the crystal as relaxed in r²SCAN", "program": "VASP 6.6.1", "settings": {"functional": "LAK"}, "run_in": "LAK", "in_general": "Each meta-GGA is self-consistent on the ground state's structure and magnetic order, without spin–orbit coupling. Against measured gaps, our mean signed errors for s–p semiconductors and for insulators over 4.5 eV were: TASK +0.1 and −0.5 eV, mTASK +0.4 and +0.5, LAK −0.2 and −2.4, HLE17 −0.3 and −1.7, and r²SCAN −0.6 and −2.5. All were low for oxides with empty d shells, and TASK averaged −0.7 in oxides and fluorides. VASP gives the levels, and our own scripts find the band edges. Any check in GPAW calls Libxc through a wrapper of our own for LAK and HLE17, and makes some of its PAW files afresh.", "caveats": ["The real crystal is cubic, with Pb and Bi mixed on one site. This is an ordered model of it."]}, "structure": {"cell": {"a": 10.427, "b": 14.722, "c": 9.016, "beta": 125.27}, "sites": [["Pb", "4a", 0, 0.0046, 0], ["Pb", "4a", 0.0809, 0.4289, 0.8598], ["Pb", "4a", 0.108, 0.2524, 0.2051], ["Bi", "4a", 0.3319, 0.168, 0.8545], ["P", "4a", 0.2502, 0.3702, 0.6072], ["P", "4a", 0.3135, 0.0618, 0.4823], ["P", "4a", 0.4455, 0.31, 0.2252], ["O", "4a", 0.0451, 0.1255, 0.6933], ["O", "4a", 0.079, 0.3448, 0.4468], ["O", "4a", 0.1569, 0.0768, 0.2985], ["O", "4a", 0.2546, 0.4041, 0.7708], ["O", "4a", 0.2697, 0.3339, 0.0995], ["O", "4a", 0.2885, 0.073, 0.6358], ["O", "4a", 0.305, 0.4453, 0.5376], ["O", "4a", 0.3518, 0.2837, 0.6595], ["O", "4a", 0.3727, 0.0374, -0.0003], ["O", "4a", 0.44, 0.127, 0.5103], ["O", "4a", 0.4686, 0.2116, 0.1837], ["O", "4a", 0.501, 0.3197, 0.4239]], "relaxed_in": "r²SCAN", "starting_structure": "a calculated one from the Materials Project"}, "values": {"band_gap_in_LAK_in_eV": 4.42, "excess_of_the_least_direct_gap_over_the_band_gap_in_LAK_in_eV": 0.03}, "notes_on_the_results": {"notes": ["Band gap in LAK, by VASP, on the structure that r²SCAN gave: 4.42 eV, indirect, from the zone-boundary point k = (1, 0, −0.5) to a point near k = (0, 0.58, 0.28). At their nearest, the two edges' k-points lie 0.26 Å⁻¹ apart. The least direct gap is 4.45 eV, at a point near k = (0.07, 1, −0.46). Here k is in the reciprocal axes of the conventional cell.", "Band gap in r²SCAN itself, by our DFT code in the ground state: 4.29 eV, indirect, from the zone-boundary point k = (1, 0, −0.5) to a point near k = (0.08, 0.5, 0.17)."]}, "run_times": {"this_calculation": ["VASP, LAK ground state and band-edge search (38 atoms, 3×3×3 k-mesh): 49 min on 16 vCPUs (AMD EPYC)."]}}